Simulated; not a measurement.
{"material": "Fd-3m LaRu₂(111) on Pm-3m Cu₃Au(111)", "family": "joints between two conductors", "design": {"substrate": "Cu3Au", "film": "LaRu2", "fit": 1}, "method": "One abrupt interface between two stoichiometric slabs in vacuum, at 0 K, with the film strained to the substrate. Indices are on the axes of each space group's standard setting. Each crystal was relaxed beforehand in r²SCAN+rVV10 in VASP. The learned potential PET-MAD ranked its faces and endings, and with D3 chose the arrangement, and but for magnetic metals and some other magnets set the film's thinning and inner displacements and each slab's far face, which DFT holds as they are. r²SCAN+rVV10 in our DFT code (PAW, 480 eV, dipole correction) relaxed up to 6 Å on each side of the interface, and the same atoms of each slab alone, for up to three pairs of endings. The values are those of the pair with the highest work of separation less the cost of its two cuts, which is the potential's less what the bare slabs gain in DFT.", "check_against_measurements": {"summary": "The works were compared with published values for 30 pairs. The 6 pairs of solid elements, whose values rest on estimated surface energies, were 0.27 J/m² off (root mean square), but the 24 of a metal on a carbide, nitride or boride, mostly measured as liquid drops and then raised by 28% (the median by which the solid metals' calculated surface energies exceed their liquids' measured surface tensions), were 1.3 J/m² too high on average, and their differences hardly beat predicting none (1.15 against 1.26 J/m²). The work functions of 41 faces, nearly all of elements, were 0.31 eV off, and 0.11 eV too low on average. Works between other compounds, and the distance, are unchecked. About a fifth of the library was added after this comparison: most of its magnets, ordered alloys and semimetals, every crystal of over 24 atoms, and those with Pr, Nd or a noble gas.", "properties": {"work of separation": {"bar": "missed, with an error in a change of 1.18 J/m², against a bar of 0.45 and 1.44 for predicting no change", "least_change_taken_as_resolved": "1.45 J/m²"}, "contact potential": {"bar": "missed, with an error in a change of 0.41 eV, against a bar of 0.30 and 0.82 for predicting no change", "least_change_taken_as_resolved": "0.45 eV"}}}, "warnings": ["Nothing tests how far the two crystals would react in time, or whether this interface could be grown. Other faces, endings or oxygen contents can give very different values."], "substrate": {"formula": "Cu3Au", "space_group": "Pm-3m", "lattice_lengths_A": [3.726, 3.726, 3.726], "face": "(111)", "cells_in_the_ending": 1, "outer_planes_before_relaxing": "Cu₃Au, Cu₃Au at 2.2 Å", "on_the_relaxed_bare_face": "each element's outermost atom lies at a depth of 0.0 Å for Au and 0.1 Å for Cu", "bare_work_function_eV": 5.0}, "film": {"formula": "LaRu2", "space_group": "Fd-3m", "lattice_lengths_A": [7.657, 7.657, 7.657], "face": "(111)", "cells_in_the_ending": 1, "outer_planes_before_relaxing": "Ru, La at 0.6 Å, Ru₃ at 2.2 Å", "on_the_relaxed_bare_face": "each element's outermost atom lies at a depth of 0.0 Å for Ru and 0.0 Å for La", "note": "The lattice lengths are the unstrained crystal's, and the bare levels the strained film's.", "bare_work_function_eV": 2.77}, "fit": "1 cell of LaRu₂(111) on 1 of Cu₃Au(111), with [1-10] along [10-1], in 24.0 Å² and 42 atoms; the film is strained by −2.7% and −2.7% in the plane and +4.9% along its normal", "values": {"work_of_separation_J_per_m2": 2.62, "shortest_distance_across_A": 2.68, "contact_potential_eV": -2.23}, "standard_errors": {}, "definitions": {"work_of_separation_J_per_m2": "The energy to part the interface into two relaxed slabs, with the film still strained.", "shortest_distance_across_A": "The shortest distance between an atom of the substrate and one of the film.", "contact_potential_eV": "The film's work function less the substrate's, on the bare faces that join."}, "search": ["the learned potential PET-MAD, with D3's dispersion, relaxed 32 placings of 2 pairs of endings, and has a work of separation of 2.90 J/m² for this one", "Cu₃Au ends, before relaxing and in one cell of its face, in Cu₃Au, Cu₃Au at 2.2 Å", "LaRu₂ ends, before relaxing and in one cell of its face, in Ru, La at 0.6 Å, Ru₃ at 2.2 Å"], "other_endings": ["in the same DFT with LaRu₂ ending in La, Ru₃ at 1.7 Å, which ranks 1.17 J/m² behind: contact potential −2.95 eV and work of separation 1.54 J/m², with a bare work function of 2.05 eV for LaRu₂ and La–Cu nearest across (its joined cell's furthest atom, of Cu, moved 0.29 Å)"], "bonding": "shortest distance across 2.68 Å (Ru–Cu, the film's atom first); contacts within 1.17 times their covalent radii and 0.7 Å of both atoms' shortest: Ru–Cu 12.5 per nm² at 2.68–2.70 Å, La–Cu 12.5 per nm² at 2.94–2.95 Å", "structure": {"cell_A": [[5.269, 0.0, 0.0], [-2.635, 4.563, 0.0], [0.0, 0.0, 40.32]], "symbols": "Cu Cu Cu Au Cu Cu Cu Au Cu Cu Cu Au Cu Cu Cu Au Cu Cu Cu Au Cu Cu Cu Au La Ru Ru Ru La Ru La Ru Ru Ru La Ru La Ru Ru Ru La Ru", "substrate_atoms": 24, "positions_from_the_learned_potential_A": [[-1.36, 3.83, 7.43], [0.0, 1.47, 7.43], [1.36, 3.83, 7.43], [2.64, 1.52, 7.32], [3.94, 0.77, 9.52], [2.64, 3.03, 9.52], [1.33, 0.77, 9.52], [0.0, 3.04, 9.53], [1.32, 2.28, 11.66], [2.63, 0.0, 11.65], [3.95, 2.28, 11.65], [0.0, 0.0, 11.65], [-1.32, 3.8, 13.78], [-0.0, 1.52, 13.77], [1.32, 3.8, 13.77], [2.64, 1.52, 13.81], [4.0, 0.73, 15.93], [2.63, 3.1, 15.92], [1.27, 0.73, 15.92], [0.0, 3.04, 15.9], [1.41, 2.23, 17.94], [2.63, 0.08, 17.94], [3.88, 2.25, 17.94], [5.26, 0.01, 18.37], [-2.6, 4.53, 33.0], [-1.28, 2.26, 31.43], [2.67, 0.0, 31.43], [1.36, 2.25, 31.44], [-2.61, 4.54, 29.66], [0.03, 3.03, 29.17], [2.66, 1.5, 28.53], [1.36, 3.81, 26.8], [0.02, 1.53, 26.82], [-1.29, 3.8, 26.79], [2.66, 1.52, 25.01], [0.02, 0.0, 24.57], [0.02, 3.05, 23.88], [1.3, 0.73, 22.18], [2.66, 3.09, 22.17], [4.09, 0.69, 22.15], [0.04, 3.02, 20.38], [2.73, 1.46, 20.2]], "relaxed_positions_A": [[-1.36, 3.83, 7.43], [0.0, 1.47, 7.43], [1.36, 3.83, 7.43], [2.64, 1.52, 7.32], [3.94, 0.77, 9.52], [2.64, 3.03, 9.52], [1.33, 0.77, 9.52], [0.0, 3.04, 9.53], [1.32, 2.28, 11.66], [2.63, 0.0, 11.65], [3.95, 2.28, 11.65], [0.0, 0.0, 11.65], [-1.33, 3.81, 13.78], [-0.01, 1.53, 13.78], [1.31, 3.81, 13.78], [2.63, 1.53, 13.81], [3.97, 0.75, 15.94], [2.61, 3.11, 15.93], [1.25, 0.75, 15.93], [-0.03, 3.06, 15.92], [1.37, 2.25, 17.95], [2.6, 0.1, 17.96], [3.85, 2.26, 17.96], [5.24, 0.02, 18.39], [-2.62, 4.54, 33.07], [-1.3, 2.27, 31.49], [2.65, 0.01, 31.5], [1.34, 2.26, 31.5], [-2.62, 4.55, 29.72], [0.01, 3.03, 29.23], [2.64, 1.51, 28.59], [1.35, 3.81, 26.86], [0.01, 1.53, 26.89], [-1.31, 3.81, 26.85], [2.64, 1.53, 25.08], [-0.01, 0.01, 24.59], [-0.0, 3.05, 23.91], [1.25, 0.72, 22.17], [2.64, 3.13, 22.17], [4.04, 0.72, 22.17], [0.0, 3.04, 20.43], [2.62, 1.53, 20.24]], "largest_force_eV_per_A": 0.064}, "run_times": ["structure search with the learned potential PET-MAD and D3 (42 atoms): 129 s on 16 vCPUs (AMD EPYC).", "r²SCAN+rVV10 relaxation of a slab in our DFT code, 3 runs (24 to 42 atoms): 29 to 273 s each on 16 vCPUs (AMD EPYC, Intel Xeon).", "r²SCAN+rVV10 single point of a slab in our DFT code, 3 runs (24 to 42 atoms): 32 to 162 s each on 16 vCPUs (AMD EPYC).", "r²SCAN+rVV10 relaxation of a slab in our DFT code, 2 runs (18 atoms): 56 to 216 s each on 16 vCPUs (AMD EPYC).", "r²SCAN+rVV10 single point of a slab in our DFT code, 2 runs (18 atoms): 63 to 107 s each on 16 vCPUs (AMD EPYC)."]}